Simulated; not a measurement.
{"formula": "Y2Co12P7", "space_group": "P-6", "property": "relaxed structure and formation energy", "method": {"name": "r²SCAN", "program": "dft", "known_error": "On magnetic metals in our tests, it missed measured formation enthalpies by 0.08 eV per atom and volumes by 2% on average. Its competing phases and elements may have used any of our builds. Put on one zero, their energies agreed within 0.13 meV per atom in nine of ten, but about one magnetic run in fifty ended in another state."}, "notes": ["A learned potential took the relaxation's first steps, and DFT finished it. No distortion of lower symmetry was looked for, except any that an order of spins or orbitals brings, so the crystal may be unstable against one.", "The hull is built from a list of measured and predicted phases of these elements, in the same method. Most of those were relaxed by a learned potential and then loosely by DFT, which in a few left the potential's cell as it was.", "In our tests the cohesive energies of 22 transition metals missed by 0.4 eV per atom on average, and a compound carries its elements' errors in proportion.", "The states at the Fermi level are averaged over about 0.1 eV.", "A label such as Y1 counts that element's sites, in the structure's order.", "The formation energy is relative to hcp Y (ferromagnetic in r²SCAN, unlike the real metal; the moments lower that metal by about 40 meV per Y atom), ferromagnetic fcc Co (lower in r²SCAN than its usual form) and black P (measured enthalpies usually start from red P or else from white P, which lies higher).", "Our list of phases has no other structure of this formula, so none was compared.", "r²SCAN puts the magnetic metals Cr, Fe and Co too low in energy beside many of their compounds, so one that has been made can seem unstable, most of all where that element is among its competing phases. In our tests, the formation energies of CoSb, Co₂P, Zr₂Co, HfCo₂, FeGe, FeSi and Cr₃Si lay about 0.1 to 0.2 eV per atom above measured ones, but those of Pt's alloys with Cr or Fe (CrPt₃, FePt, FePt₃ and Fe₃Pt) lay about as far below.", "r²SCAN can give a metal moments that are too large, or that the real one lacks, and can choose the wrong order."], "values": {"formation_energy_eV_per_atom": -0.728, "energy_above_hull_meV_per_atom": 0, "cohesive_energy_eV_per_atom": 4.95, "band_gap_eV": 0.0, "states_at_fermi_level_per_eV_per_atom": 0.33, "unenhanced_sommerfeld_coefficient_mJ_per_K2_per_mol_of_atoms": 0.77, "density_g_per_cm3": 7.34, "volume_Å3_per_atom": 11.88, "magnetic_order": "ferromagnetic", "kind_of_order_is_decided_in_this_method": true, "net_moment_μB_per_formula_unit": 9.14, "dimensions_of_bonding": 3, "is_polar": false, "nearest_neighbours_Å": {"Co–P": 2.11, "Y–P": 2.81}, "neighbours": {"Y1": "6 P at 2.84 Å, 12 Co (6 at 2.97, 3 at 3.04 and 3 at 3.16 Å) and 2 Y at 3.63 Å [YP₆ trigonal prism; 3 more P at 3.65 Å]", "Y2": "6 P at 2.81 Å, 9 Co (6 at 2.93 and 3 at 3.06 Å) and 2 Y at 3.63 Å [YP₆ trigonal prism; 3 more P at 3.69 Å]", "Co1 and Co3": "4 P at 2.22 to 2.30 Å, 5 Co at 2.44 to 2.76 Å and 3 Y at 2.93 to 3.16 Å [CoP₄ tetrahedron, angles 105 to 113°]", "Co2": "4 P (1 at 2.11, 1 at 2.17 and 2 at 2.28 Å), 7 Co at 2.44 to 2.65 Å and 1 Y at 3.04 Å [CoP₄ tetrahedron, angles 100 to 114°]", "Co4": "5 P (1 at 2.26, 2 at 2.45 and 2 at 2.57 Å) and 9 Co at 2.62 to 2.84 Å", "P1": "9 Co (3 at 2.11 and 6 at 2.45 Å)", "P2": "7 Co (5 at 2.17 to 2.24 and 2 at 2.57 Å) and 2 Y at 2.81 Å", "P3": "7 Co at 2.24 to 2.30 Å and 2 Y at 2.84 Å"}, "lowest_mixture_of_other_formulas": [{"formula": "YCo5P3", "space_group": "Pnma", "share_of_atoms": 0.857, "formation_energy_eV_per_atom": -0.772, "structure_is_from": "the Materials Project"}, {"formula": "Co2P", "space_group": "Fm-3m", "share_of_atoms": 0.143, "formation_energy_eV_per_atom": -0.455, "structure_is_by_analogy": true}], "energy_above_that_mixture_meV_per_atom": -1}, "measured": ["Measured: saturation moment per atom 0.1762 μB (powder, 1.4 K, pulsed-field magnetisation up to 56 T)."], "structure": {"cell": {"a": 8.904, "c": 3.633}, "sites": [["Y", "1a", 0, 0, 0], ["Y", "1d", "1/3", "2/3", 0.5], ["Co", "3j", 0.0943, 0.393, 0], ["Co", "3j", 0.3933, 0.2144, 0], ["Co", "3k", 0.05, 0.7652, 0.5], ["Co", "3k", 0.5474, 0.1214, 0.5], ["P", "1e", "2/3", "1/3", 0], ["P", "3j", 0.0779, 0.6346, 0], ["P", "3k", 0.2632, 0.0421, 0.5]], "relaxed_in": "r²SCAN", "before_relaxation": {"source": "a calculated one from the Materials Cloud three-dimensional crystals database, as copied in the data set Massive Atomic Diversity", "space_group": "P-6", "cell": {"a": 8.898, "c": 3.534}, "sites": [["Y", "1a", 0, 0, 0], ["Y", "1d", "1/3", "2/3", 0.5], ["Co", "3j", 0.1009, 0.3927, 0], ["Co", "3j", 0.3941, 0.2139, 0], ["Co", "3k", 0.0489, 0.768, 0.5], ["Co", "3k", 0.5353, 0.0988, 0.5], ["P", "1e", "2/3", "1/3", 0], ["P", "3j", 0.0722, 0.6261, 0], ["P", "3k", 0.2643, 0.0418, 0.5]]}}, "notes_on_the_results": {"notes": ["Through its 6 P, each Y shares faces with 2 Y, edges with 12 Co, and corners with 18 Co. Through their 4 P, Co1 and Co3 each share edges with 3 Y and 5 Co, and corners with 2 Y and 14 Co (Co–P–Co 105 to 146°). Through its 4 P, Co2 shares edges with 1 Y and 7 Co, and corners with 4 Y and 12 Co (Co–P–Co 105 to 146°). Through its 5 P, Co4 shares edges with 1 Y and 11 Co, and corners with 4 Y and 12 Co (Co–P–Co 110 to 141°).", "The Co₂P in the mixture lies 50 meV per atom below a measured form, which is in space group Pnma (COD 9009202)."]}, "run_times": {"relaxation_and_ground_state": ["The learned potential PET-OMat, first guess at the structure, which DFT may not use (21 atoms): 8 s on 4 vCPUs (AMD EPYC).", "r²SCAN single point (21 atoms, 63 k-points, spin-polarised): 35 s on 4 vCPUs (AMD EPYC).", "r²SCAN single point, 9 runs: from 12 s (21 atoms, 275 k-points, light settings) to 5.9 min (42 atoms, 252 k-points, spin-polarised) on 16 vCPUs, summing to 16 min.", "r²SCAN relaxation, 4 runs (spin-polarised): from 2.2 min (21 atoms, 275 k-points, 9 steps) to 3.8 min (42 atoms, 5×5×5 k-mesh, 9 steps) on 16 vCPUs, summing to 13 min.", "r²SCAN single point, 9 runs (spin-polarised, light settings): from 55 s (21 atoms, 275 k-points) to 18 min (42 atoms, 150 k-points) on 16 vCPUs (AMD EPYC), summing to 53 min.", "r²SCAN single point (21 atoms, 275 k-points, spin-polarised, light settings): 3.7 min on 32 vCPUs (AMD EPYC).", "r²SCAN single point, with its SCF unconverged (21 atoms, 275 k-points, spin-polarised, light settings): 6.6 min on 16 vCPUs (AMD EPYC).", "r²SCAN single point with band energies (21 atoms, 504 k-points, bands at 132 k-points, spin-polarised): 1.7 min on 16 vCPUs (AMD EPYC).", "Together these used 26 vCPU-hours."]}}